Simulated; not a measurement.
{"formula": "GaP3O9", "space_group": "Cc", "property": "electronic permittivity and Born charges", "method": {"name": "HSE06 perturbation theory, with the ions held, on the structure from r²SCAN", "program": "dft", "known_error": "In our tests of HSE06 on 19 crystals without moments, the electronic permittivity was typically 2% from the measured one, and at worst 35% too low."}, "notes": ["The indices and the reflectance, at normal incidence, hold well below the gap and above the vibrations, and the polarisability is by Clausius and Mossotti's relation. A single permittivity is a mean over directions, and the single index and the reflectance follow from the mean electronic permittivity. The principal indices are listed lowest first, and the birefringence is their spread.", "Tensors have x along a and y in the plane of a and b, and a Born tensor is that of the atom at its site's listed position, with a row for each direction of the field. An element's sites are numbered in the structure's order.", "The structure's stability wasn't tested in HSE06.", "The remaining notes are on the crystal's structure and ground state.", "A crystal with this formula and space group has been made, but this one began from another, predicted structure, and needn't have the same arrangement of atoms.", "The gap in r²SCAN is typically 20 to 30% too narrow, by our tests."], "caution": "The crystal's structure or ground state is in some doubt; see the notes after the results.", "structure": {"cell": {"a": 13.005, "b": 6.403, "c": 9.331, "beta": 126.53}, "sites": [["Ga", "4a", 0, 0.239, 0], ["P", "4a", 0.1354, 0.1022, 0.8214], ["P", "4a", 0.2432, 0.4513, 0.7362], ["P", "4a", 0.3628, 0.0859, 0.676], ["O", "4a", 0.026, 0.1154, 0.8327], ["O", "4a", 0.1186, 0.0378, 0.1819], ["O", "4a", 0.1524, 0.4046, 0.0892], ["O", "4a", 0.1656, 0.3294, 0.7906], ["O", "4a", 0.2653, 0.0525, 0.0084], ["O", "4a", 0.2783, 0.2832, 0.6465], ["O", "4a", 0.3589, 0.4596, 0.4028], ["O", "4a", 0.3988, 0.0277, 0.3392], ["O", "4a", 0.4684, 0.1514, 0.6659]], "relaxed_in": "r²SCAN", "starting_structure": "a calculated one from the Alexandria database"}, "values": {"electronic_permittivity": 2.56, "refractive_index": 1.6, "principal_refractive_indices": [1.592, 1.6, 1.608], "birefringence": 0.015, "reflectance_below_the_gap": 0.053, "electronic_polarisability_Å3_per_formula_unit": 12.7, "electronic_permittivity_tensor": [[2.58, 0, -0.01], [0, 2.56, 0], [-0.01, 0, 2.54]], "born_charges_e": [{"site": "Ga", "mean": 3.65, "tensor": [[3.72, -0.04, -0.41], [0.16, 3.64, -0.03], [0.5, -0.14, 3.61]]}, {"site": "P1", "mean": 3.84, "tensor": [[3.77, 0.61, 0.09], [-0.42, 3.74, -0.13], [-0.25, 0, 4.01]]}, {"site": "P2", "mean": 3.85, "tensor": [[3.83, -0.24, 0.23], [0.26, 4.22, 0.18], [-0.12, -0.13, 3.49]]}, {"site": "P3", "mean": 3.86, "tensor": [[3.91, -0.16, 0.38], [0.08, 3.78, -0.14], [-0.49, 0.45, 3.89]]}, {"site": "O1", "mean": -1.6, "tensor": [[-2.38, 0.24, 0.39], [0.37, -1.16, -0.15], [0.35, -0.15, -1.27]]}, {"site": "O2", "mean": -1.61, "tensor": [[-1.22, 0.07, 0.08], [-0.18, -1.71, 0.79], [0.2, 0.79, -1.9]]}, {"site": "O3", "mean": -1.63, "tensor": [[-1.43, -0.44, -0.46], [-0.44, -1.77, -0.72], [-0.45, -0.61, -1.68]]}, {"site": "O4", "mean": -1.8, "tensor": [[-1.98, -1.14, 0.33], [-1.09, -2.39, 0.34], [0.45, 0.47, -1.03]]}, {"site": "O5", "mean": -1.87, "tensor": [[-1.22, 0.26, -0.67], [0.43, -1.37, 1.03], [-0.69, 0.92, -3.01]]}, {"site": "O6", "mean": -1.82, "tensor": [[-1.95, 1.27, 0.23], [1.18, -2.46, -0.25], [0.41, -0.42, -1.05]]}, {"site": "O7", "mean": -1.63, "tensor": [[-1.48, 0.41, -0.6], [0.52, -1.61, 0.72], [-0.52, 0.47, -1.79]]}, {"site": "O8", "mean": -1.62, "tensor": [[-1.19, -0.06, 0.02], [0.14, -1.67, -0.81], [0.21, -0.77, -2.01]]}, {"site": "O9", "mean": -1.62, "tensor": [[-2.37, -0.48, 0.38], [-0.48, -1.23, 0.18], [0.41, 0.12, -1.26]]}]}, "ground_state": {"method": "r²SCAN", "program": "dft", "energy_above_hull_meV_per_atom": 8, "magnetic_order": "none"}, "notes_on_the_results": {"notes": ["The remaining notes are on the crystal's structure and ground state.", "The crystal lies 8 meV per atom above another structure of this formula, one from the Materials Project in space group Cc too but with its atoms arranged differently."]}, "run_times": {"this_property": ["HSE06 single point (26 atoms, 12 k-points): 26 s on 16 vCPUs (Intel Xeon).", "HSE06 DFPT permittivity and Born charges with their ground state (26 atoms, 12 k-points, further k-points of its own for the field's response): 2.5 min on 16 vCPUs (Intel Xeon).", "Together these used 48 vCPU-minutes."]}}